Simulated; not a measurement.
{"formula": "Li3ScI6", "space_group": "C2", "property": "relaxed structure and formation energy", "method": {"name": "r²SCAN+rVV10", "program": "our DFT code"}, "notes": ["The values with spin–orbit coupling rest on a further run, with no atom moved. All the others leave it out. In our tests on six compounds, our DFT code and VASP differed by 0.01 eV per atom on average in the coupling's effect on the formation energy.", "The hull is built from a list of measured and predicted phases of these elements, in the same method. Most of those were relaxed by a learned potential and then loosely by DFT, which in a few left the potential's cell as it was.", "In our tests the cohesive energies of 22 transition metals missed by 0.4 eV per atom on average, and a compound carries its elements' errors in proportion.", "A label such as Li1 counts that element's sites, in the structure's order.", "The formation energy is relative to bcc Li, hcp Sc (ferromagnetic in r²SCAN+rVV10, unlike the real metal; the moments lower that metal by about 40 meV per Sc atom) and solid I₂.", "Our list of phases has no other structure of this formula, so none was compared.", "The gap of a halide in r²SCAN+rVV10 is typically 25 to 35% too narrow, by our tests.", "With spin–orbit coupling a gap in r²SCAN+rVV10 is usually too narrow, so it needn't be nearer the real one than the gap without."], "values": {"formation_energy_eV_per_atom": -1.388, "energy_above_hull_meV_per_atom": 6, "cohesive_energy_eV_per_atom": 3.17, "band_gap_eV": 2.58, "gap_is_direct": false, "least_direct_gap_eV": 2.63, "density_g_per_cm3": 4.38, "volume_Å3_per_atom": 31.38, "magnetic_order": "none", "formation_energy_with_spin_orbit_eV_per_atom": -1.372, "band_gap_with_spin_orbit_eV": 2.25, "least_direct_gap_with_spin_orbit_eV": 2.35, "dimensions_of_bonding": 3, "is_polar": true, "nearest_neighbours_Å": {"Li–I": 2.89, "Sc–I": 2.89}, "neighbours": {"Li1, Li2 and Li3": "6 I at 2.89 to 3.14 Å [LiI₆ octahedron, angles 86 to 96°]", "Sc": "6 I (4 at 2.89 and 2 at 2.90 Å) [ScI₆ octahedron]", "I1, I2 and I3": "1 Sc at 2.89 to 2.90 Å and 3 Li at 2.89 to 3.14 Å"}, "lowest_mixture_of_other_formulas": [{"formula": "LiI", "space_group": "Fm-3m", "share_of_atoms": 0.6, "formation_energy_eV_per_atom": -1.365, "structure_is_from": "the Materials Project"}, {"formula": "ScI3", "space_group": "R-3", "share_of_atoms": 0.4, "formation_energy_eV_per_atom": -1.437, "structure_is_by_analogy": true}], "energy_above_that_mixture_meV_per_atom": 6}, "structure": {"cell": {"a": 7.272, "b": 12.541, "c": 7.289, "beta": 109.19}, "sites": [["Li", "2a", 0, 0, 0], ["Li", "2a", 0, 0.3429, 0], ["Li", "2b", 0, 0.5143, 0.5], ["Sc", "2a", 0, 0.6711, 0], ["I", "4c", 0.2396, 0.5081, 0.2487], ["I", "4c", 0.244, 0.8337, 0.2419], ["I", "4c", 0.253, 0.1685, 0.2393]], "relaxed_in": "r²SCAN+rVV10", "before_relaxation": {"source": "a calculated one, made by putting other elements into a structure from the Materials Project or the Crystallography Open Database and relaxing it with the learned potential PET-OMat", "space_group": "C2", "cell": {"a": 7.392, "b": 12.681, "c": 7.489, "beta": 108.1}, "sites": [["Li", "2a", 0, 0, 0], ["Li", "2a", 0, 0.349, 0], ["Li", "2b", 0, 0.5339, 0.5], ["Sc", "2a", 0, 0.6747, 0], ["I", "4c", 0.2275, 0.5116, 0.2447], ["I", "4c", 0.2385, 0.8356, 0.2308], ["I", "4c", 0.2478, 0.1688, 0.2307]]}}, "notes_on_the_results": {"notes": ["DFT reaches this structure both by itself and after a learned potential has taken the relaxation's first steps. No distortion of lower symmetry was looked for, except any that an order of spins or orbitals brings, so the crystal may be unstable against one.", "Through their 6 I, Li1 and Li2 each share edges with 5 Li and 3 Sc, and corners with 2 Li (Li–I–Li 175 to 178°). Through its 6 I, Li3 shares edges with 4 Li and 2 Sc, and corners with 4 Li (Li–I–Li 175 to 178°) and 2 Sc. Through its 6 I, Sc shares edges with 8 Li, and corners with 2 Li.", "No moments survive from a start with parallel spins.", "The band gap is indirect, from Γ to the zone-boundary point k = (0.5, 0.5, −0.5). The least direct gap lies at the zone-boundary point k = (0, 1, 0). Here k is in the reciprocal axes of the conventional cell."], "on_the_method": {"known_error": "On compounds with a large volume per atom in our tests, it missed measured formation enthalpies by 0.06 eV per atom and volumes by 1.7% on average. Its competing phases and elements may have used any of our builds. Put on one zero, their energies agreed within 0.13 meV per atom in nine of ten, but about one magnetic run in fifty ended in another state."}}, "run_times": {"relaxation_and_ground_state": ["The learned potential PET-MAD, first guess at the structure, which DFT may not use (10 atoms): 20 s on 4 vCPUs (AMD EPYC).", "Our DFT code, r²SCAN+rVV10 single point, 4 runs (10 atoms): from 11 s (3×3×3 k-mesh) to 31 s (3×3×3 k-mesh, spin-polarised) on 4 vCPUs, summing to 76 s.", "Our DFT code, r²SCAN+rVV10 relaxation, 2 runs (10 atoms): 13 s (3×3×3 k-mesh, 4 steps) and 38 s (30 k-points, 5 steps) on 4 vCPUs.", "Our DFT code, r²SCAN+rVV10 single point with band energies, 3 runs (10 atoms, 32 k-points): from 10 s (bands at 17 k-points) to 54 s (bands at 79 k-points) on 4 vCPUs, summing to 78 s.", "Our DFT code, r²SCAN+rVV10+SOC single point with band energies (10 atoms, 3×3×3 k-mesh, bands at 10 k-points): 37 s on 4 vCPUs (Intel Xeon 6975P-C).", "Our DFT code, r²SCAN+rVV10+SOC single point with band energies (10 atoms, 3×3×3 k-mesh, with a search for the band edges over many further k-points): 23 s on 16 vCPUs (Intel Xeon Platinum 8124M).", "Together these used 24 vCPU-minutes."]}}